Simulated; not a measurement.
{"formula": "NiAl2O4", "space_group": "P4_122", "property": "lattice thermal conductivity", "of": {"temperature_K": 300}, "method": {"name": "the phonons' Boltzmann equation with three-phonon, four-phonon and isotope scattering but none by spins, and wave-like tunnelling between branches, on forces from r²SCAN+U", "program": "The DFT code, phono3py 4.13 and FourPhonon 1.3, with our own scripts for the force constants", "known_error": "In our test of r²SCAN near 300 K on 44 crystals that are bonded in three dimensions, it lay typically 13% above single crystals' measured values and 50% above polycrystals', and one in ten was off by a factor of 2. None of those was a metal or a magnet, or held hydrogen."}, "notes": ["The crystal is taken as perfectly ordered, and any mixing of its elements on one kind of site, as in a solid solution, would usually lower the conductivity, and greatly if their masses differ widely.", "The conductivity is a mean over directions, for the perfect lattice as it is at 0 K, whether or not that survives to this temperature.", "The force constants were fitted to the forces in 26 randomly displaced supercells, with Born charges found by perturbation theory with PBEsol+U, on the crystal as relaxed in that, with a U of 6.2 eV on Ni.", "The forces are those of the antiferromagnetic state that was calculated, at 0 K. Heat that the spins carry is left out, and so is their scattering of phonons. That scattering would lower the lattice's part, above all where the spins are disordered. In our test at 300 K, MnF₂, MnO and MnTe, and NiO and Fe₂O₃ with a U, came out at 0.7 to 1.4 times their measured conductivities, but Cr₂O₃ at 3.4 times.", "The strongest bonds set the cubic forces' share, which says little of a loosely held atom.", "The carriers' medians are weighted by the heat that each mode carries, and that of the free path needn't be the product of the other two. These medians follow whichever modes still carry the heat, so more scattering can raise them.", "Branches are counted from the lowest at each wavevector.", "The phonons' mesh has 245 wavevectors, and a listed mode's share of the heat is that of all its equivalent wavevectors together. The modes nearest Γ also stand for the longer waves that the mesh misses, so their shares, and those of the lowest frequencies, depend on the mesh.", "Tunnelling between branches is in the conductivity, and is left out of the shares of the heat and of the medians.", "The grains' walls are taken to scatter every phonon. The values by axis within one grain have the bulk crystal's tunnelling.", "An element's sites are numbered in the order in which the structure lists them.", "The heat capacity and the diffusivity too are the vibrations' alone.", "Wavevectors q are in the reciprocal axes of the conventional cell.", "The remaining notes are on the crystal's structure and ground state.", "In our tests on oxides of divalent Mn or Ni, the gap in r²SCAN with a U was mostly too narrow, by up to 1.8 eV.", "r²SCAN+U can choose the wrong magnetic order, or give one to a crystal that really has none."], "structure": {"cell": {"a": 5.699, "c": 7.998}, "sites": [["Ni", "4a", 0, 0.247, 0], ["Al", "4b", 0.5, 0.2457, 0], ["Al", "4c", 0.2551, 0.2551, 0.375], ["O", "8d", 0.0103, 0.2671, 0.7428], ["O", "8d", 0.2662, 0.4915, 0.9883]], "relaxed_in": "r²SCAN+U (U = 2.4 eV on Ni)", "starting_structure": "a calculated one from the Open Quantum Materials Database"}, "values": {"conductivity_W_per_m_K": 36, "conductivity_by_axis_W_per_m_K": {"a": 36, "b": 36, "c": 38}, "isotopically_pure_conductivity_W_per_m_K": 37, "conductivity_in_100_nm_grains_W_per_m_K": 13, "conductivity_by_axis_within_one_100_nm_grain_W_per_m_K": {"a": 12, "b": 12, "c": 13}, "frequency_below_which_heat_is_carried_in_100_nm_grains_cm-1": {"50%": 131, "90%": 316}, "percent_of_heat_by_the_lowest_three_branches_in_100_nm_grains": 68, "lattice_thermal_diffusivity_mm2_per_s": 12, "isochoric_heat_capacity_MJ_per_m3_K": 3.02, "heat_carriers": {"median_free_path_nm": 250, "median_speed_km_per_s": 5.3, "median_lifetime_ps": 37, "percent_of_heat_capacity_that_carries_half_the_heat": 0.41}, "frequency_below_which_heat_is_carried_cm-1": {"50%": 92, "90%": 166}, "percent_of_heat_by_frequency_cm-1": {"0 to 50": 20, "50 to 100": 35, "100 to 150": 29, "150 to 200": 9, "200 to 250": 2, "250 to 300": 1, "over 300": 4}, "percent_of_heat_by_branch": {"1": 24, "2": 41, "3": 22, "4": 4, "5": 2, "6": 0, "7 to 84": 7}, "modes_that_carry_the_most_heat": [{"branch": 2, "at": "q = (1/7, 0, 0)", "equivalent_wavevectors": 4, "frequency_cm-1": 47, "speed_km_per_s": 5.6, "lifetime_ps": 220, "percent_of_heat": 9.2}, {"branch": 3, "at": "q = (1/7, 0, 0)", "equivalent_wavevectors": 4, "frequency_cm-1": 79, "speed_km_per_s": 9.2, "lifetime_ps": 60, "percent_of_heat": 6.6}, {"branch": 3, "at": "q = (1/7, 0, 1/5)", "equivalent_wavevectors": 8, "frequency_cm-1": 110, "speed_km_per_s": 8.9, "lifetime_ps": 34, "percent_of_heat": 5.9}, {"branch": 2, "at": "q = (0, 0, 1/5)", "equivalent_wavevectors": 2, "frequency_cm-1": 47, "speed_km_per_s": 5.5, "lifetime_ps": 230, "percent_of_heat": 4.8}, {"branch": 1, "at": "q = (0, 0, 1/5)", "equivalent_wavevectors": 2, "frequency_cm-1": 46, "speed_km_per_s": 5.5, "lifetime_ps": 210, "percent_of_heat": 4.3}, {"branch": 2, "at": "q = (1/7, 1/7, 1/5)", "equivalent_wavevectors": 8, "frequency_cm-1": 81, "speed_km_per_s": 5.4, "lifetime_ps": 69, "percent_of_heat": 4.0}, {"branch": 1, "at": "q = (1/7, 1/7, 0)", "equivalent_wavevectors": 4, "frequency_cm-1": 66, "speed_km_per_s": 5.4, "lifetime_ps": 110, "percent_of_heat": 3.8}, {"branch": 2, "at": "q = (1/7, 1/7, 0)", "equivalent_wavevectors": 4, "frequency_cm-1": 67, "speed_km_per_s": 5.4, "lifetime_ps": 100, "percent_of_heat": 3.4}], "heat_capacity_weighted_anharmonic_linewidth_percent_of_frequency": 0.59, "cubic_forces_at_classical_thermal_displacements_percent_of_harmonic": 13, "four_phonon_percent_of_heat_carrying_phonons_scattering": 2, "tunnelling_percent_of_conductivity": 2}, "ground_state": {"method": "r²SCAN+U", "program": "dft", "energy_above_hull_meV_per_atom": 0, "magnetic_order": "antiferromagnetic"}, "notes_on_the_results": {"notes": ["The conductivity would be 2% higher without four-phonon scattering, and unchanged in the relaxation-time approximation.", "Our own correction for the longest sound waves, which phono3py's mesh samples poorly, gives 21% of the conductivity.", "Tunnelling isn't calculated again for the mean values without four-phonon scattering, with one isotope of each element and in grains, but is held at 0.59 W/(m K).", "By the fitted force constants, the lowest optical mode at Γ is 172 cm⁻¹, moving the atoms mostly perpendicular to c, with 79% of its kinetic energy on Ni and 14% on O; and the lowest mode of the waves that double the cell, at Z, is 112 cm⁻¹, moving the atoms mostly perpendicular to c, with 40% of its kinetic energy on Ni, 33% on O (17% on O1 and 15% on O2) and 28% on Al (14% on Al1 and 14% on Al2).", "A separate calculation of its harmonic spectrum, by frozen waves, found no imaginary mode at its own wavevectors."]}, "run_times": {"this_property": ["Drawing of randomly displaced supercells: 6 s on 4 vCPUs (AMD EPYC).", "r²SCAN+U single point, 30 runs (spin-polarised): from 45 s (168 atoms, 4 k-points) to 2.8 min (280 atoms, 4 k-points) on 16 vCPUs (AMD EPYC), summing to 45 min.", "PBEsol+U single point (56 atoms, 3×3×3 k-mesh, spin-polarised): 63 s on 4 vCPUs (AMD EPYC).", "PBEsol+U single point (56 atoms, 5×5×5 k-mesh, spin-polarised): 33 s on 16 vCPUs (AMD EPYC).", "PBEsol+U relaxation (56 atoms, 3×3×3 k-mesh, spin-polarised, 5 steps): 24 s on 16 vCPUs (AMD EPYC).", "PBEsol+U single point with band energies, 3 runs (56 atoms, 5×5×5 k-mesh, spin-polarised): from 43 s (bands at 9 k-points) to 1.7 min (bands at 52 k-points) on 16 vCPUs (AMD EPYC), summing to 3.8 min.", "PBEsol+U DFPT permittivity and Born charges with their ground state (56 atoms, 3×3×3 k-mesh, 4×4×4 k-mesh for the field's response in a reduced basis, spin-polarised): 8.1 min on 16 vCPUs (AMD EPYC).", "phono3py and FourPhonon, phonon Boltzmann transport with three-phonon scattering and randomly sampled four-phonon processes, after a fit of force constants to given forces (28 atoms, 245 three-phonon q-points): 4.2 min on 16 vCPUs (Intel Xeon).", "Together these used 16 vCPU-hours."]}}